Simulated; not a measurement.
{"series": "Knocking atoms off bare Al(110), then modified (added Br: 6 in the cell, or 6.7 per nm²), along the normal", "what_changes": "the kicked atoms", "about": "These values are gathered from the members' own records, and the series may have further members that aren't given here. A pair of members is compared in the methods that have both. The methods disagree on it if two put it in opposite orders, each by more than any stated margin, and it's otherwise too close to tell if one is within that margin. Signs are counted likewise. A percentage is null where the mean size is within the margin. Agreement between methods doesn't show that they're right.", "quantities": [{"quantity": "the least kick that takes it off, in eV", "methods_and_checks": ["Molecular dynamics in r²SCAN in VASP, on few k-points, with each threshold found to within 3%. Where surfaces are compared, each has one site, chosen for its few bonds to the host, and beside a foreign atom if any is. It needn't be the easiest site. A group's atoms all get the same velocity, and the threshold for a recoil of just one of them could be quite different. A sample was searched again in other functionals. Three thresholds in r²SCAN were checked against electron-beam damage. A threshold's largest part is the energy to free an atom, which was checked by 24 elements' cohesive energies, without zero-point or spin–orbit terms. In r²SCAN those are a mean of 0.36 eV (6%) off, and the differences between elements 0.51 eV (25%), of which 94% have the right sign. The three thresholds meet the marks that were set beforehand, but those differences miss theirs, of 20%, so a comparison between elemental solids is rough."], "members": [{"member": "Al from atom 57, with 9 bonds to Al and Br", "note": "AlBr₂ leaves.", "r²SCAN": 9.29}, {"member": "AlBr from atom 57, with 9 bonds to Al and Br", "note": "It probably has to squeeze past another atom.", "r²SCAN": 3.49}, {"member": "Br from atom 68, with 1 bond to Al", "note": "BrAl leaves.", "r²SCAN": 4.25}]}, {"quantity": "the frozen removal energy, in eV", "methods_and_checks": ["In VASP, on few k-points. The energy to take the kicked atoms far away with every atom frozen, theirs and the slab's, as single points on the r²SCAN structure. The slab and the free atoms are each neutral, and each the lowest that a few starting spins led to. The other methods start from r²SCAN's electronic states, and only rVV10 has long-range dispersion. Nothing relaxes, so it's more than a desorption energy. It can't be measured."], "members": [{"member": "Al from atom 57, with 9 bonds to Al and Br", "r²SCAN": 4.15, "r²SCAN+rVV10": 4.34, "PBEsol": 4.49, "RPBE": 3.55}, {"member": "AlBr from atom 57, with 9 bonds to Al and Br", "r²SCAN": 2.89, "r²SCAN+rVV10": 3.23, "PBEsol": 3.07, "RPBE": 1.96}, {"member": "Br from atom 68, with 1 bond to Al", "r²SCAN": 3.22, "r²SCAN+rVV10": 3.38, "PBEsol": 3.3, "RPBE": 2.75}], "agreement": {"margin": 0.1, "all methods": {"on_each_member's_sign": {"agree": 3, "disagree": 0}, "on_each_pair's_order": {"agree": 3, "disagree": 0}}, "r²SCAN+rVV10 against r²SCAN": {"on_each_member's_sign": {"agree": 3, "disagree": 0}, "on_each_pair's_order": {"agree": 3, "disagree": 0}, "mean_difference": 0.23, "mean_absolute_difference_as_percent_of_the_mean_size": 6.7, "mean_absolute_difference_in_changes_between_members_as_percent_of_their_mean_size": 14.3}, "PBEsol against r²SCAN": {"on_each_member's_sign": {"agree": 3, "disagree": 0}, "on_each_pair's_order": {"agree": 3, "disagree": 0}, "mean_difference": 0.2, "mean_absolute_difference_as_percent_of_the_mean_size": 5.8, "mean_absolute_difference_in_changes_between_members_as_percent_of_their_mean_size": 20.6}, "RPBE against r²SCAN": {"on_each_member's_sign": {"agree": 3, "disagree": 0}, "on_each_pair's_order": {"agree": 3, "disagree": 0}, "mean_difference": -0.667, "mean_absolute_difference_as_percent_of_the_mean_size": 19.5, "mean_absolute_difference_in_changes_between_members_as_percent_of_their_mean_size": 36.5}}}]}